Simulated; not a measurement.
{"formula": "VPO4·H2O", "space_group": "C2/c", "property": "band gap", "method": {"name": "HSE06, without phonons or spin–orbit coupling", "program": "dft", "known_error": "In our tests on seven magnetic oxides of Ti or V, HSE06's gap was 0.9 to 2.2 eV wider than the measured one."}, "notes": ["The least direct gap is taken within one spin.", "HSE06's band edges were sought on its k-mesh, at points where the ground state's bands lie at or near their edges, and where its own levels pointed to a narrower gap. So a place that symmetry doesn't fix is usually taken from those bands, and is only rough.", "Excitations within a partly filled d shell can absorb light far below this gap.", "Coordinates of k are in the reciprocal axes of the conventional cell.", "The remaining notes are on the crystal's structure and ground state.", "r²SCAN+U can choose the wrong magnetic order, or give one to a crystal that really has none."], "structure": {"cell": {"a": 6.667, "b": 7.869, "c": 7.363, "beta": 114.89}, "sites": [["V", "4c", 0.25, 0.25, 0], ["H", "8f", 0.0898, 0.0429, 0.7012], ["P", "4e", 0, 0.42, 0.25], ["O", "4e", 0, 0.8825, 0.25], ["O", "8f", 0.027, 0.3088, 0.0916], ["O", "8f", 0.2083, 0.4676, 0.8495]], "relaxed_in": "r²SCAN+U (U = 1 eV on V)", "starting_structure": "a guess, made by putting other elements into another crystal's structure, and relaxing or resizing it with learned potentials"}, "values": {"band_gap_eV": 3.35, "gap_type": "indirect", "valence_top_at": "near k = (0.67, 0, −0.5)", "conduction_bottom_at": "zone-boundary point k = (0.5, 0.5, −0.5)", "least_direct_gap_eV": 3.38, "least_direct_gap_at": "zone-boundary point k = (0.5, 0.5, −0.5)", "sizes_of_the_largest_moments_within_atomic_spheres_μB": {"V": 1.53}}, "ground_state": {"method": "r²SCAN+U", "program": "dft", "energy_above_hull_meV_per_atom": 0, "band_gap_eV": 1.76, "magnetic_order": "ferromagnetic"}, "notes_on_the_results": {"notes": ["Both edges belong to the majority spin."]}, "run_times": {"this_property": ["HSE06 single point with band energies (18 atoms, 45 k-points, bands at 11 k-points, spin-polarised): 81 s on 16 vCPUs (Intel Xeon)."]}}